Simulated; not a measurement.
{"formula": "AgMg3(CO3)4", "space_group": "C2", "property": "electronic permittivity and Born charges", "method": {"name": "HSE06 perturbation theory, with the ions held, on the structure from r²SCAN, in its magnetic order and averaged over that order's domains", "program": "dft", "known_error": "In our tests of HSE06 on 15 magnetic insulators, beside four in which it gave no value or didn't finish, the electronic permittivity was typically 6% from the measured one, and no crystal's mean error was much over 10%, except in two compounds of Eu, whose values were 20 and 51% too high, but no tested crystal had a moment on a 4d or 5d metal."}, "notes": ["The indices and the reflectance, at normal incidence, hold well below the gap and above the vibrations, and the polarisability is by Clausius and Mossotti's relation. A single permittivity is a mean over directions, and the single index and the reflectance follow from the mean electronic permittivity. The principal indices are listed lowest first, and the birefringence is their spread.", "Tensors have x along a and y in the plane of a and b, and a Born tensor is that of the atom at its site's listed position, with a row for each direction of the field. An element's sites are numbered in the structure's order.", "The structure's stability wasn't tested in HSE06.", "The remaining notes are on the crystal's structure and ground state.", "r²SCAN can choose the wrong magnetic order, or give one to a crystal that really has none."], "caution": "Some of these results are doubtful; see the notes after them.", "structure": {"cell": {"a": 7.504, "b": 9.54, "c": 6.069, "beta": 111.6}, "sites": [["Ag", "2a", 0, 0, 0], ["Mg", "2a", 0, 0.4223, 0], ["Mg", "4c", 0.227, 0.7393, 0.5423], ["C", "2b", 0, 0.0073, 0.5], ["C", "2b", 0, 0.4666, 0.5], ["C", "4c", 0.229, 0.697, 0.0447], ["O", "2b", 0, 0.6012, 0.5], ["O", "2b", 0, 0.8742, 0.5], ["O", "4c", 0.0676, 0.3993, 0.3648], ["O", "4c", 0.0816, 0.0755, 0.3805], ["O", "4c", 0.1783, 0.7609, 0.194], ["O", "4c", 0.2044, 0.2629, 0.0923], ["O", "4c", 0.2171, 0.561, 0.0286]], "relaxed_in": "r²SCAN", "starting_structure": "a calculated one from the Alexandria database"}, "values": {"electronic_permittivity": 3.76, "refractive_index": 1.94, "principal_refractive_indices": [1.756, 1.76, 2.259], "birefringence": 0.503, "reflectance_below_the_gap": 0.102, "electronic_polarisability_Å3_per_formula_unit": 23.1, "electronic_permittivity_tensor": [[4.29, 0, -0.99], [0, 3.1, 0], [-0.99, 0, 3.9]], "born_charges_e": [{"site": "Ag", "mean": 2.7, "tensor": [[3.24, 0, -0.63], [0, 1.64, 0], [-0.59, 0, 3.22]]}, {"site": "Mg1", "mean": 2.45, "tensor": [[2.85, 0, -0.02], [0, 2.29, 0], [-0.21, 0, 2.21]]}, {"site": "Mg2", "mean": 2.31, "tensor": [[2.24, 0.03, -0.27], [0.01, 2.36, 0.04], [0.05, -0.23, 2.32]]}, {"site": "C1", "mean": 3.01, "tensor": [[2.83, 0, -1.7], [0, 3.32, 0], [-3.61, 0, 2.88]]}, {"site": "C2", "mean": 2.26, "tensor": [[1.88, 0, -1.2], [0, 3.14, 0], [-1.24, 0, 1.77]]}, {"site": "C3", "mean": 2.06, "tensor": [[1.24, -1.98, -1.06], [0.18, 3.08, 0.19], [-1.12, 0.51, 1.87]]}, {"site": "O1", "mean": -1.59, "tensor": [[-1.33, 0, -0.03], [0, -2.55, 0], [0.11, 0, -0.88]]}, {"site": "O2", "mean": -1.72, "tensor": [[-1.33, 0, 0.19], [0, -2.68, 0], [0.5, 0, -1.14]]}, {"site": "O3", "mean": -1.52, "tensor": [[-1.48, 0.46, 0.74], [0.51, -1.47, -0.35], [0.62, -0.4, -1.6]]}, {"site": "O4", "mean": -1.88, "tensor": [[-1.6, -0.57, 1.23], [-0.47, -1.26, 0.47], [1.51, 0.58, -2.77]]}, {"site": "O5", "mean": -1.68, "tensor": [[-1.64, 1.42, 1.13], [0.48, -1.64, -0.48], [0.67, -0.5, -1.77]]}, {"site": "O6", "mean": -1.34, "tensor": [[-0.99, -0.3, 0.23], [0.48, -1.58, -0.4], [0.56, -0.24, -1.45]]}, {"site": "O7", "mean": -1.51, "tensor": [[-1.82, 0.32, -0.31], [-0.27, -2.06, -0.04], [0.24, -0.22, -0.64]]}]}, "ground_state": {"method": "r²SCAN", "program": "dft", "energy_above_hull_meV_per_atom": 22, "magnetic_order": "antiferromagnetic", "kind_of_order_is_decided_in_this_method": false}, "notes_on_the_results": {"notes": ["Where the gap without exact exchange is narrow or closed, as it is here, HSE06's electronic permittivity can be far off.", "The remaining notes are on the crystal's structure and ground state.", "The crystal's relaxation began in space group R32 with 20 atoms in the primitive cell, and didn't keep that symmetry.", "The magnetic order is undecided, since the states that were compared may fill their orbitals differently.", "Against the structure on which the magnetic orders were first compared, the lowest one's relaxation shifts atoms by up to 0.26 Å.", "Without a U, the gap in r²SCAN of a compound with moments on an open d shell can be several times too narrow."]}, "run_times": {"this_property": ["HSE06 single point (40 atoms, 24 k-points, spin-polarised): 2.8 min on 16 vCPUs (Intel Xeon).", "HSE06 DFPT permittivity and Born charges with their ground state (40 atoms, 24 k-points, further k-points of its own for the field's response, spin-polarised): 36 min on 32 vCPUs (Intel Xeon).", "Together these used 20 vCPU-hours."]}}